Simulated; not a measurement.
{"what": "Modifying a surface, as before an etch: OH replaced by Br, on AlN(10-10), with one OH on each top Al and one H on each top N", "coverage": "2 exchanges in the cell, which is 2.2 per nm², or 1/3 for each (1×1) cell of the unreconstructed face", "series": "The coverage changes, through 1, 2, 4 and 6 in the cell.", "method": "Plane-wave PAW DFT in our DFT code, with a smooth cutoff centred on 570 eV, a Γ-centred 2×2 mesh, a dipole correction, and Gaussian smearing of 0.02 eV, extrapolated to zero. Slabs and gases were relaxed in r²SCAN+rVV10. RPBE, rev-vdW-DF2 and HSE06 are single points on the r²SCAN+rVV10 structures and lattice, and of those only rev-vdW-DF2 has dispersion. The cell keeps the untreated lattice, so a modified layer can be strained. Energies have no zero-point, thermal or spin–orbit terms, and none is a barrier. Each slab's energy had a search for lower electronic states, spin-polarised ones included (a lighter one in HSE06). Each gas is the lowest of a few shapes, in each functional's own lowest spin, which needn't be the measured ground state.", "starting_surface": "Al₄₈H₂₄N₄₈O₁₂, over 92.6 Å². The slab was cut from the bulk crystal, with 4 bilayers and the same ending on its back. That and the lowest 2 bilayers are held. The best arrangements from annealing with the learned potential PET-MAD-S were at most 0.01 eV lower in DFT.", "search": "Basin hopping with short anneals, on the learned potentials PET-MAD-XS and PET-MAD-S (1.6), which have no spin, tried 6,305 structures, with the added atoms on the surface, in its bonds and beneath it. The lowest structures at a lower coverage (repeated at other sites) and with other added elements were also tried here, first on a learned potential. The surface's own atoms could move, but none was added or lost beyond the exchange, which fixes only the net composition. A structure didn't count if a molecule had come off (but for a hydride that hydrogen bonds hold), if two like added atoms had bonded, if one lay among the held atoms, or if it stood over 6 Å above the starting top. DFT calculated 9 of them and relaxed 7, with PET-MAD-S choosing the optimiser's steps. The lowest in this cell needn't be the real surface's form, nor one that it can reach.", "known_errors": "This surface's values haven't been checked against measurements. On elemental metals, r²SCAN+rVV10 overbound 14 measured adatoms by a mean 12% of their bonds (0.41 eV), and RPBE erred by 5%. Against nine measured enthalpies of reactions among main-group gases, the bare electronic energies were off by a mean 2% (0.16 eV) in r²SCAN+rVV10, 8% in RPBE, 5% in rev-vdW-DF2 and 2% in HSE06. Against four of tungsten's fluorides, which also lack spin–orbit coupling, r²SCAN+rVV10 overbound by a mean 7% (0.9 eV). Removal energies haven't been checked against measurements, and aren't etch rates. They can jump by several eV between coverages, with how well the hole heals. Of about 1,600 whose remaining atoms another calculation also reached, a fifth were over 10% lower with the rest in its lowest known form. RPBE's removal energies can be far below the others'. In one test each on Si, TiN and HfO₂, relaxing the slabs in RPBE at its own volume raised them by 1, 5 and 19% (up to 0.65 eV), which closed under a fifth of that difference. A second search, twice as hard and from another seed, ended over 0.05 eV a cell above or below the first in 3 of 78 plain overlayers, and in 33 of 76 rebuilt layers. Those 33 differed by a median 3% of the mean reaction energy (0.04 eV), and four by over 10%. On the same structures and one k-point, VASP differed from our DFT code by a mean 0.7% in both 173 reaction energies (0.01 eV) and 100 removal energies (0.03 eV).", "lowest_structure_in_r²SCAN+rVV10": "The added atoms lie on the surface, and break none of its back bonds.", "reaction_energies_eV (negative is downhill)": [{"reaction": "OH(surface) + HBr(g) → Br(surface) + H₂O(g)", "mean_from_the_starting_surface": {"r²SCAN+rVV10": -0.14, "RPBE": -0.01, "rev-vdW-DF2": -0.11, "HSE06": -0.11}, "methods_on_its_sign": "too near zero to tell, but in r²SCAN+rVV10 the starting surface's own lower form could account for its being downhill", "mean_from_1_to_2_in_the_cell": {"r²SCAN+rVV10": -0.1, "RPBE": 0.03, "rev-vdW-DF2": -0.07, "HSE06": -0.07}}, {"reaction": "OH(surface) + 1/2 Br₂(g) → Br(surface) + 1/2 O₂(g) + 1/2 H₂(g)", "mean_from_the_starting_surface": {"r²SCAN+rVV10": 1.82, "RPBE": 1.87, "rev-vdW-DF2": 1.87, "HSE06": 1.96}, "methods_on_its_sign": "they agree"}], "the_modified_layer": {"about": "All in r²SCAN+rVV10, as means over each group. For the surface's own atoms, two numbers are the values before and after the modification. Bonds are judged by distance. A back bond joins two of the starting surface's atoms, other than H and terminal groups, and counts as broken once it's 25% longer or another atom has gone into it. ICOHP (more negative for a stronger covalent bond, and not a bond energy) and the bond order ICOBI come from our DFT code's own, still provisional projection, and compare only between bonds of the same elements. Bader's charges are left out where their basins are in doubt. Löwdin's depend on the projection, and show only trends.", "added_atoms": [{"atoms": "2 Br, bonded to 1 Al", "height_over_those_Å": 2.26, "Bader_charge_e": -0.79, "Löwdin_charge_e": -0.25, "Br–Al": {"length_Å": 2.319, "ICOHP_eV": -6.42, "ICOBI": 0.83}}], "lowest_and_highest_added_atom_over_the_starting_top_Å": [0.09, 0.09], "mean_distance_to_the_nearest_like_added_atom_Å": {"Br": 4.97}, "the_surface's_atoms": [{"atoms": "2 Al, bonded to 1 Br of the added atoms", "rise_Å": -0.02, "Bader_charge_e": [2.52, 2.48], "change_of_Löwdin_charge_e": -0.19, "back_bonds_an_atom": {"before": 3.0, "kept": 3.0}, "kept_back_bonds": {"to": "N", "length_Å": [1.893, 1.882], "ICOHP_eV": [-5.43, -5.44], "ICOBI": [0.576, 0.599]}}], "broken_back_bonds_in_the_cell": 0}, "levels_eV": {"about": "The edges are the highest filled and lowest empty levels on the mesh, from the vacuum over the top face. The whole slab's are often states of its untreated back, so the upper half's take only levels with a third or more of their weight above about the starting slab's middle, and can jump by 1 eV or more as a level crosses that share. They are a thin slab's, which may be surface states, and aren't the bulk's ionisation energy or electron affinity.", "edges": {"r²SCAN+rVV10": {"before": {"whole_slab": [-6.93, -1.84], "upper_half": [-6.93, -1.84]}, "after": {"whole_slab": [-7.33, -2.44], "upper_half": [-7.33, -2.44]}}, "HSE06": {"before": {"whole_slab": [-7.52, -1.68], "upper_half": [-7.52, -1.68]}, "after": {"whole_slab": [-8.01, -2.27], "upper_half": [-8.01, -2.27]}}}, "rise_of_the_vacuum_level_over_the_held_atoms'_potential": {"r²SCAN+rVV10": 0.65, "RPBE": 0.61, "rev-vdW-DF2": 0.6, "HSE06": 0.65}}, "other_structures": {"others_that_r²SCAN+rVV10_relaxed_to_within_0.01_to_0.2_eV_a_cell": 4, "some_with_other_sites_or_bonds (which needn't be the next lowest)": [{"r²SCAN+rVV10_energy_above_this_one_eV_a_cell": 1.22, "added_atoms": "2 Br bonded to 1 Al. Broken bonds of the surface's own: 2. New ones: 2."}]}, "structure": {"about": "Relaxed in r²SCAN+rVV10, in Cartesian Å, and without its 90 deepest atoms.", "cell": [[10.556, 0.0, 0.0], [-4.685, 8.773, 0.0], [0.0, 0.0, 33.0]], "added": ["Br 3.12 3.89 15.41", "Br 0.78 8.27 15.41"], "others": ["H -1.44 7.07 15.41", "H 0.90 2.68 15.41", "H 6.81 5.68 15.20", "H 9.15 1.29 15.20", "O -2.04 6.65 14.78", "O 0.30 2.27 14.78", "O 6.05 5.26 14.77", "O 8.40 0.87 14.77", "H 4.24 1.95 14.04", "H 1.90 6.34 14.04", "H -0.90 4.91 14.03", "H 1.45 0.52 14.03", "H 6.94 3.48 14.02", "H 4.60 7.86 14.02", "Al 8.05 1.44 13.19", "Al 5.70 5.83 13.19", "Al -2.15 7.28 13.17", "Al 0.19 2.89 13.17", "Al 0.59 8.77 13.15", "Al 2.94 4.38 13.15", "N -0.68 4.57 13.08", "N 7.14 3.10 13.08", "N 1.66 0.19 13.08", "N 4.80 7.49 13.08", "N 4.39 1.66 13.07", "N 2.05 6.04 13.07", "N 6.92 0.21 12.27", "N 4.58 4.60 12.27", "N -0.50 7.52 12.26", "N 1.84 3.14 12.26", "Al 5.48 2.95 12.24", "Al 3.13 7.33 12.24", "Al 0.38 5.87 12.24", "Al 2.72 1.48 12.24", "Al 8.20 4.40 12.23", "Al 10.54 0.02 12.23", "N -3.23 6.06 12.22", "N -0.89 1.67 12.22"]}, "run_times": ["r²SCAN+rVV10 relaxation of the starting surface in our DFT code, with other functionals' single points (132 atoms): 352 s on 16 vCPUs (AMD EPYC).", "r²SCAN+rVV10 relaxations of a gas in our DFT code, with other functionals' single points, 5 runs (2 to 3 atoms): 29 to 800 s each on 8 vCPUs (AMD EPYC).", "r²SCAN+rVV10 relaxations with the treatment undone, in our DFT code (132 atoms): 459 s on 16 vCPUs (AMD EPYC).", "HSE06 single points in our DFT code, from r²SCAN+rVV10's states (132 atoms): 659 s on 32 vCPUs (AMD EPYC 9755).", "basin hopping on the learned potentials PET-MAD-XS and PET-MAD-S (1.6), 2 runs (130 atoms): 1,154 to 1,639 s each on 16 vCPUs (AMD EPYC).", "r²SCAN+rVV10 relaxations of a coverage's candidates in our DFT code, with other functionals' single points (130 atoms): 768 s on 16 vCPUs (AMD EPYC).", "relaxations with a learned potential, and not DFT, 2 runs (130 atoms): 1 s each on one shared H100.", "a look for atoms to remove, on the learned potential PET-MAD-S (1.6): 1 s on 16 vCPUs (AMD EPYC).", "HSE06 single points in our DFT code, from r²SCAN+rVV10's states (130 atoms): 40 s on one H100."]}